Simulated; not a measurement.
{"formula": "Ti2MnGe2", "space_group": "P4/mbm", "property": "plasma frequency and Fermi velocity", "method": {"name": "r²SCAN", "program": "The DFT code and BoltzTraP2 26.3.1", "known_error": "In our tests on 28 metals, its plasma frequencies missed the measured ones by 13% in the median and were mostly too high, most of all in the magnets Fe and FeSn, at 1.7 and 2.6 times the measured."}, "notes": ["BoltzTraP2 interpolated the bands from 140 irreducible k-points. The sums over the Fermi surface are at 300 K, without spin–orbit coupling. The plasma frequency is Drude's, unscreened. All electrons are taken to have one mean free path λ, which isn't calculated. Correlations that make electrons heavier are left out.", "These are the figures of the magnetic order that is given, and can change much with that order.", "The remaining notes are on the crystal's structure and ground state.", "r²SCAN can give a metal moments that are too large, or that the real one lacks, and can choose the wrong order."], "values": {"plasma_frequency_eV": 3.1, "rms_fermi_velocity_1e5_m_per_s": 3.41, "resistivity_times_mean_free_path_1e-16_ohm_m2": 18.1, "lowest_plasma_frequency_eV": 3.1, "highest_plasma_frequency_eV": 3.11, "resistivity_times_mean_free_path_along_best_axis_1e-16_ohm_m2": 17.3, "resistivity_times_mean_free_path_along_worst_axis_1e-16_ohm_m2": 18.5, "spin_polarisation_of_current_percent": 23}, "structure": {"cell": {"a": 6.53, "c": 3.656}, "sites": [["Ti", "4g", 0.1698, 0.6698, 0], ["Mn", "2b", 0, 0, 0.5], ["Ge", "4h", 0.3654, 0.8654, 0.5]], "relaxed_in": "r²SCAN", "starting_structure": "a calculated one from the Alexandria database"}, "ground_state": {"method": "r²SCAN", "program": "dft", "energy_above_hull_meV_per_atom": 54, "magnetic_order": "ferromagnetic"}, "notes_on_the_results": {"notes": ["The plasma frequency is 3.10 eV in the ab plane and 3.11 along c, with a root mean square of 3.10.", "The resistivity times λ is 18.5 × 10⁻¹⁶ Ω m² in the ab plane and 17.3 along c, with a harmonic mean of 18.1.", "The mean plasma frequency is 2.44 eV for the majority spin and 1.92 eV for the minority spin, which add in squares. In these sums the two spins have 0.26 and 0.24 states per eV and atom, with root-mean-square velocities of 3.70 and 3.06 × 10⁵ m/s. With one relaxation time, the current's spin polarisation is 23%, in favour of the majority spin."]}, "run_times": {"this_property": ["r²SCAN single point with band energies, 3 runs (10 atoms, 576 k-points, spin-polarised): from 13 s (bands at 60 k-points) to 27 s (bands at 320 k-points) on 16 vCPUs (AMD EPYC), summing to 56 s.", "BoltzTraP2, band interpolation and Boltzmann transport, 2 runs (10 atoms): 4 s (11 bands, 60 irreducible k-points) and 4 s (13 bands, 140 irreducible k-points) on 4 vCPUs (AMD EPYC).", "Together these used 15 vCPU-minutes."]}}